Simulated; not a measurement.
{"formula": "Sc4In2O9", "space_group": "P-3c1", "property": "spin–orbit splittings at the band edges", "method": {"name": "r²SCAN with spin–orbit coupling", "program": "dft", "known_error": "In our tests on 11 semiconductors with no atom heavier than tellurium, r²SCAN's split-off energies were typically 5% under the measured ones (in Carrier and Wei, arXiv:cond-mat/0403409), while its gaps are usually too narrow, and its spin splittings have had only one test against measurement (Sakano et al., arXiv:1205.3005)."}, "notes": ["The bands, and so the gap, were made self-consistent with spin–orbit coupling, with no atom moved.", "The crystal has an inversion, which with time reversal keeps every level twofold, so no band's spins are split.", "The remaining notes are on the crystal's structure and ground state.", "The gap in r²SCAN is typically 20 to 30% too narrow, by our tests."], "values": {"r²SCAN_gap_without_the_coupling_eV": 4.44, "r²SCAN_gap_with_the_coupling_eV": 4.44, "valence_top_at": "Γ", "conduction_bottom_at": "Γ", "valence_spin_splitting_meV": 0, "valence_spin_splitting_coefficient_α_eV_Å": 0, "conduction_spin_splitting_meV": 0, "conduction_spin_splitting_coefficient_α_eV_Å": 0}, "structure": {"cell": {"a": 5.382, "c": 14.412}, "sites": [["Sc", "4d", "1/3", "2/3", 0.022], ["Sc", "4d", "1/3", "2/3", 0.3116], ["In", "4c", 0, 0, 0.1426], ["O", "6f", 0.3069, 0, 0.25], ["O", "12g", 0.0339, 0.3764, 0.9177]], "relaxed_in": "r²SCAN", "starting_structure": "a calculated one from the Alexandria database"}, "ground_state": {"method": "r²SCAN", "program": "dft", "energy_above_hull_meV_per_atom": 45, "magnetic_order": "none"}, "notes_on_the_results": {"notes": ["Without the coupling, neither edge is a threefold level that lies clear of the other bands, so no split-off energy is given."]}, "run_times": {"this_property": ["r²SCAN+SOC single point with band energies (30 atoms, 36 k-points, with a search for the band edges over many further k-points): 24 s on 16 vCPUs (AMD EPYC)."]}}